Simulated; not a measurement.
{"formula": "InAlSe2", "space_group": "I4/mcm", "property": "phonon spectrum", "method": {"name": "harmonic phonons by finite displacements in r²SCAN+rVV10", "program": "Our DFT code for the forces and phonopy 4.13 for the interpolation, with our own scripts for the force constants and sums", "known_error": "In our tests on crystals that r²SCAN makes metals without moments, the entropy at 298 K was typically 2% from the measured one and at worst 13% too low (13 crystals), the highest optical frequency at Γ, without any longitudinal shift, typically 4% and at worst 14% (14), and the zone's boundary wasn't tested."}, "notes": ["The force constants are from frozen waves at 4 distinct wavevectors, on a superlattice that is at least 12 Å across.", "The electrons are smeared by 0.15 eV, which weakens any anomaly that comes from the Fermi surface.", "The sums over the modes are given whether or not the crystal survives to each temperature, and leave out anharmonicity, thermal expansion and the electrons' part.", "The k-points can move a metal's low modes far: in our tests a denser mesh raised one by half in one metal, and made a large imaginary one real in another.", "An instability that the Fermi surface causes between the calculated wavevectors could be missed, as could a weak one to a uniform strain.", "The Debye temperature is that of a Debye spectrum with the same mean frequency, and can lie far from the usual one, which rests on the sound waves.", "The dispersion's lines are in the reciprocal axes of the conventional cell, and run from Γ up to the wave that doubles the primitive cell. A point with * is interpolated, which is least sure for the lowest branches, and can make a real mode imaginary.", "Wavevectors q are in the reciprocal axes of the conventional cell. After ≡ comes the shortest equivalent one."], "values": {"has_imaginary_modes": false, "highest_frequency_cm-1": 443, "optical_frequencies_at_gamma_cm-1": [36, 57, 57, 80, 80, 95, 108, 108, 122, 122, 126, 160, 176, 177, 217, 307, 307, 339, 371, 371, 440], "frequencies_at_zone_boundary_cm-1": {"q = (1/2, 1/2, 0)": [29, 32, 48, 57, 64, 73, 75, 84, 95, 95, 107, 108, 130, 133, 162, 176, 180, 215, 305, 307, 340, 372, 394, 441], "q = (0, 0, 1) ≡ (1, 0, 0)": [30, 42, 42, 50, 50, 75, 79, 79, 95, 95, 105, 126, 126, 126, 159, 174, 185, 213, 305, 305, 341, 387, 387, 443], "q = (1/2, 0, 1/2)": [55, 55, 62, 62, 71, 71, 84, 84, 104, 104, 111, 111, 120, 120, 136, 136, 206, 206, 312, 312, 375, 375, 400, 400]}, "dispersion_cm-1": {"(ζ, 0, 0)": {"ζ = 0": [0, 0, 0, 36, 57, 57, 80, 80, 95, 107, 107, 122, 122, 126, 160, 176, 177, 217, 307, 307, 339, 371, 371, 440], "ζ = 1/4*": [18, 23, 38, 40, 56, 63, 77, 80, 94, 106, 106, 120, 124, 126, 160, 176, 178, 216, 306, 307, 339, 374, 374, 440], "ζ = 1/2*": [27, 40, 49, 53, 64, 67, 74, 75, 95, 103, 103, 117, 127, 127, 161, 176, 181, 215, 305, 307, 340, 381, 381, 441], "ζ = 3/4*": [29, 45, 45, 54, 59, 68, 77, 79, 98, 98, 101, 120, 127, 128, 159, 175, 184, 214, 305, 306, 340, 385, 386, 443], "ζ = 1": [30, 42, 42, 50, 50, 75, 79, 79, 95, 95, 105, 126, 126, 126, 159, 174, 185, 213, 305, 305, 341, 387, 387, 443]}, "(ζ, ζ, 0)": {"ζ = 0": [0, 0, 0, 36, 57, 57, 80, 80, 95, 107, 107, 122, 122, 126, 160, 176, 177, 217, 307, 307, 339, 371, 371, 440], "ζ = 1/8*": [13, 14, 29, 38, 57, 60, 76, 83, 94, 106, 108, 121, 124, 126, 160, 176, 177, 216, 306, 307, 339, 371, 374, 440], "ζ = 1/4*": [23, 26, 44, 53, 55, 66, 69, 88, 90, 103, 108, 115, 127, 128, 161, 176, 178, 216, 306, 307, 340, 371, 383, 441], "ζ = 3/8*": [28, 32, 50, 53, 65, 69, 71, 86, 93, 98, 108, 109, 129, 131, 162, 176, 180, 215, 305, 307, 340, 372, 391, 441], "ζ = 1/2": [29, 32, 48, 57, 64, 73, 75, 84, 95, 95, 107, 108, 130, 133, 162, 176, 180, 215, 305, 307, 340, 372, 394, 441]}, "(0, 0, ζ)": {"ζ = 0": [0, 0, 0, 36, 57, 57, 80, 80, 95, 107, 107, 122, 122, 126, 160, 176, 177, 217, 307, 307, 339, 371, 371, 440], "ζ = 1/4*": [29, 29, 58, 58, 60, 75, 80, 80, 93, 93, 97, 124, 129, 129, 145, 146, 199, 211, 309, 309, 361, 371, 371, 430], "ζ = 1/2*": [41, 41, 64, 64, 69, 69, 88, 88, 101, 107, 113, 115, 119, 125, 131, 131, 202, 210, 311, 311, 374, 374, 399, 402], "ζ = 3/4*": [46, 46, 51, 51, 61, 72, 72, 87, 96, 96, 110, 120, 127, 127, 145, 157, 194, 213, 308, 308, 360, 382, 382, 433], "ζ = 1": [30, 42, 42, 50, 50, 75, 79, 79, 95, 95, 105, 126, 126, 126, 159, 174, 185, 213, 305, 305, 341, 387, 387, 443]}}, "density_of_states": {"bin_width_cm-1": 25, "percent_of_modes": [0, 8, 17, 16, 10, 11, 4, 3, 6, 0, 0, 0, 8, 1, 4, 7, 2, 3]}, "mean_frequency_cm-1": 168, "mean_frequency_by_element_cm-1": {"In": 77, "Al": 316, "Se": 140}, "debye_temperature_of_the_mean_frequency_K": 323, "widest_gap_cm-1": 88, "branch_groups": [{"branches": 18, "range_cm-1": [0, 217], "kinetic_energy_percent": {"Se": 61, "In": 33}}, {"branches": 2, "range_cm-1": [305, 313], "kinetic_energy_percent": {"Al": 81, "Se": 19}}, {"branches": 4, "range_cm-1": [339, 443], "kinetic_energy_percent": {"Al": 84, "Se": 16}}], "zero_point_energy_meV_per_atom": 31.3, "vibrational_free_energy_meV_per_atom": {"50 K": 30, "100 K": 25, "200 K": 1, "298 K": -33, "600 K": -179, "1000 K": -432}, "vibrational_entropy_J_per_K_mol_atoms": {"50 K": 6.2, "100 K": 15.4, "200 K": 28.6, "298 K": 37.5, "600 K": 54.2, "1000 K": 66.8}, "isochoric_heat_capacity_J_per_K_mol_atoms": {"50 K": 10.0, "100 K": 16.3, "200 K": 21.4, "298 K": 23.1, "600 K": 24.4, "1000 K": 24.8}, "isochoric_specific_heat_at_298_K_J_per_g_K": 0.308, "mean_on_site_force_constant_N_per_m": {"In": 50, "Al": 178, "Se": 121}, "rms_displacement_along_one_axis_at_298_K_Å": {"In": 0.138, "Al": 0.105, "Se": 0.104}, "rms_displacement_along_one_axis_at_0_K_Å": {"In": 0.048, "Al": 0.053, "Se": 0.045}, "rms_displacement_by_axis_at_298_K_Å": {"In": {"c": 0.126, "perpendicular to c": 0.143}, "Al": {"c": 0.085, "perpendicular to c": 0.114}, "Se": {"c": 0.1, "perpendicular to c": 0.106}}}, "structure": {"cell": {"a": 8.172, "c": 6.008}, "sites": [["In", "4c", 0, 0, 0], ["Al", "4b", 0, 0.5, 0.25], ["Se", "8h", 0.1608, 0.6608, 0]], "relaxed_in": "r²SCAN+rVV10", "starting_structure": "a calculated one from the Open Quantum Materials Database"}, "ground_state": {"method": "r²SCAN+rVV10", "program": "our DFT code", "energy_above_hull_meV_per_atom": 0, "magnetic_order": "none"}, "repeats": [{"of": "harmonic phonons", "report": ["VASP repeated the harmonic phonons with r²SCAN+rVV10, on our DFT code's structure, at all its wavevectors.", "Stability of the harmonic phonons in r²SCAN+rVV10: no mode is imaginary at the wavevectors that were calculated, and the interpolation finds none between them, though it can miss a weak instability to a uniform strain.", "At Γ the optical modes are at 36, 57 (×2), 80 (×2), 95, 108 (×2), 123 (×2), 126, 160, 176, 177, 217, 307 (×2), 339, 371 (×2) and 440 cm⁻¹. The whole spectrum's top is 443 cm⁻¹.", "On the zone's boundary, where a wave doubles the cell, the lowest mode at each point is 29 cm⁻¹ at q = (1/2, 1/2, 0), 29 cm⁻¹ at q = (0, 0, 1) ≡ (1, 0, 0) and 55 cm⁻¹ at q = (1/2, 0, 1/2). The softest has 100% of its kinetic energy on In, and moves the atoms mostly along c. In moves furthest. Here q is in the reciprocal axes of the conventional cell. After ≡ comes the shortest equivalent wavevector.", "Branches, with each element's share of their kinetic energy: 18 from 0 to 217 cm⁻¹ (61% Se, 33% In); 2 from 305 to 313 cm⁻¹ (81% Al, 19% Se); 4 from 339 to 443 cm⁻¹ (84% Al, 16% Se). The widest gap between them spans 88 cm⁻¹. The lowest gap runs from 217 to 305 cm⁻¹, and the frequency of its upper edge is 1.41 times that of its lower edge.", "The mean frequency is 169 cm⁻¹. By element it is 77 for In, 316 for Al and 140 for Se. At 298 K the root-mean-square displacement along one axis, averaged over all directions, is 0.138 Å for In, 0.105 Å for Al and 0.104 Å for Se.", "The zero-point energy is 31.3 meV per atom, and the vibrational free energy, with it, is −32 meV per atom at 298 K, −178 at 600 K and −431 at 1000 K. At 298 K the entropy is 37.4 and the heat capacity at constant volume 23.1 J/(K·mol of atoms), which is 93% of 3R. These leave out anharmonicity, thermal expansion and the electrons' part.", "For this check both codes moved the atoms by about 0.025 Å, and not the first run's 0.003, so our test by energy that the electrons kept their state is looser. VASP's energy at rest isn't tested, since the codes' energies can't be compared.", "VASP repeated the forces on our DFT code's structure."], "run_times": {"this_calculation": ["Our DFT code, r²SCAN+rVV10 single point, 21 runs: from 29 s (8 atoms, 504 k-points) to 83 s (16 atoms, 252 k-points) on 16 vCPUs (AMD EPYC), summing to 20 min.", "phonopy, phonon spectrum and thermal properties from given force constants (8 atoms): 2 s on 4 vCPUs (AMD EPYC)."]}}], "notes_on_the_results": {"notes": ["The zone's boundary is listed only where a wave doubles the cell. The softest mode there has 100% of its kinetic energy on In, and moves the atoms mostly along c. In moves furthest.", "The remaining notes are on the crystal's structure and ground state.", "An estimate puts this formula's other structure higher. It rests on a stored DFT result in our DFT code's r²SCAN, shifted by a fit to the scale of our DFT code's r²SCAN+rVV10. Only the shift depends on a structure that a learned potential relaxed."]}, "run_times": {"this_property": ["Our DFT code, r²SCAN+rVV10 single point, 22 runs: from 29 s (8 atoms, 504 k-points) to 77 s (16 atoms, 252 k-points) on 16 vCPUs (AMD EPYC), summing to 20 min.", "phonopy, phonon spectrum and thermal properties from given force constants (8 atoms): 1 s on 4 vCPUs (Intel Xeon).", "phonopy, phonon density of states from given force constants (8 atoms): 2 s on 4 vCPUs (AMD EPYC).", "phonopy, phonon dispersion from given force constants (8 atoms): 2 s on 4 vCPUs (AMD EPYC).", "Together these used 5.4 vCPU-hours."]}}